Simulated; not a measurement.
{"formula": "AcBO3", "space_group": "Pnma", "property": "band gap", "method": {"name": "HSE06, without phonons or spin–orbit coupling, but for the values that name the coupling", "program": "dft"}, "notes": ["The change that spin–orbit coupling makes to the gap is from HSE06 made self-consistent with it."], "structure": {"cell": {"a": 6.106, "b": 5.215, "c": 8.501}, "sites": [["Ac", "4c", 0.2443, 0.25, 0.0842], ["B", "4c", 0.0824, 0.25, 0.7406], ["O", "4c", 0.0951, 0.25, 0.5793], ["O", "8d", 0.0856, 0.022, 0.8223]], "relaxed_in": "r²SCAN", "starting_structure": "a guess, made by putting other elements into another crystal's structure, and relaxing or resizing it with learned potentials"}, "values": {"band_gap_eV": 6.65, "gap_type": "direct", "valence_top_at": "Γ", "conduction_bottom_at": "Γ", "least_direct_gap_eV": 6.65, "band_gap_with_spin_orbit_eV": 6.63, "least_direct_gap_with_spin_orbit_eV": 6.63}, "ground_state": {"method": "r²SCAN", "program": "dft", "energy_above_hull_meV_per_atom": 0, "band_gap_eV": 5.64, "band_gap_with_spin_orbit_eV": 5.63, "magnetic_order": "none"}, "notes_on_the_results": {"on_the_method": {"known_error": "In our tests on 19 crystals other than halides to which it gave over 6 eV, HSE06 missed the measured gap, mostly an edge of absorption, by 0.65 eV on average, and was usually too narrow."}}, "run_times": {"this_property": ["HSE06 single point with band energies (20 atoms, 24 k-points, bands at 3 k-points): 29 s on 16 vCPUs (Intel Xeon).", "HSE06 single point (20 atoms, 18 k-points): 16 s on 16 vCPUs (Intel Xeon).", "HSE06+SOC single point (20 atoms, 18 k-points): 4.7 min on 32 vCPUs (AMD EPYC).", "Together these used 2.7 vCPU-hours."]}}